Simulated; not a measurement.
{"material": "amorphous SiO₂/largely crystalline HfO₂ with an oxide layer of 50% Al and 50% Ca", "family": "dipole layers between amorphous silica and largely crystalline hafnia", "design": {"dopant": "Ca", "codopant": "Al", "share": 50}, "added_cations_1e14_per_cm2": {"Al": 3.63, "Ca": 3.63}, "method": "Learned potentials made this structure. NEP89 quenched the two films, and PET-MAD relaxed them, and then, with every mass set to 25 u, melted the middle of the stack at 5000 K, held it at 3200 K for 4.5 ps, cooled it to 1400 K in 9 ps and then to 100 K, and relaxed it. r²SCAN at 500 eV (PAW, Γ point, dipole correction) then relaxed it for up to 12 steps, towards 0.12 eV/Å. Atoms tagged 0 stayed where the potentials put them, and those tagged 2 moved as one body. The undoped stacks' and crystalline oxides' values were calculated beforehand in the DFT code, with the same PAW files. A threshold shift is the vacuum step of a blank, which is the same stack with a layer of HfO₂, less this stack's.", "check_against_measurements": "This method missed its check: for six elements, differences between mean shifts were 0.32 V off, where 0.25 was allowed and predicting no change gives 0.44. That supports a large change's direction, and not its size. The other quantities are unchecked. Measured with Al alone, in other stacks: +40 mV for each 10¹⁴/cm² (Suarez-Segovia et al., IEEE Electron Device Letters), and +0.12 V for 0.56 nm of its oxide (Zheng et al., IEEE Transactions on Electron Devices, 2022). No measured shift was compared for Ca.", "limits": "There is no silicon channel, gate metal or fixed charge, and the layer was put at the interface by hand. The potentials have no explicit long-range electrostatics. PET-MAD's energies favour large dipoles more than r²SCAN's do, so it probably exaggerates differences between layers. The slab's free faces can set its gap. The melt's height is fixed by an assumed volume for each oxide, which the added thickness mostly repeats.", "note": "This is one small glass. Its step scatters from glass to glass by 0.6 to 1.2 V, depending on the layer, so only the mean of many is a prediction. A state's shares are as the DFT code divides it among the atoms, and another division would give other shares.", "zero_of_the_shifts": "The blank only adds HfO₂ to HfO₂, which should shift nothing, yet its vacuum step lies 0.26 ± 0.05 V from that of the stack with no layer, for an unknown cause. So the zero of these shifts is unsure by about that much, and those from the blank were mostly more negative than the measured ones.", "threshold_shift_of_all_cells_V": {"mean": -0.407, "standard_error": 0.08, "cells": 128, "mean_from_the_stack_with_no_layer": -0.143}, "r2SCAN": {"vacuum_step_hafnia_less_silica_eV": -0.502, "slab_gap_eV": 4.313, "highest_filled_state_shares": {"O": 0.95, "Si": 0.0, "Hf": 0.04, "Al": 0.0, "Ca": 0.0}, "lowest_empty_state_shares": {"O": 0.67, "Si": 0.2, "Hf": 0.01, "Al": 0.02, "Ca": 0.1}, "threshold_shift_V": -0.92, "largest_force_left_eV_per_angstrom": 0.089, "dopants": {"Al": {"effective_coordination_number": 4.43, "oxygen_bond_angstrom": 1.804, "share_of_its_oxygens_on_Si": 0.41, "share_of_its_oxygens_on_Hf": 0.47}, "Ca": {"effective_coordination_number": 5.0, "oxygen_bond_angstrom": 2.315, "share_of_its_oxygens_on_Si": 0.67, "share_of_its_oxygens_on_Hf": 0.39}}, "Si_O_Si_bridges": 41, "oxygens_on_one_Si": 14, "O_O_bonds": 0}, "structure_from_the_learned_potentials": {"cell_angstrom": [10.5, 10.5, 29.0], "elements": "O O Si O O O O O O Si Si O Si Si Si O O O Si O O O Si O O O Si Si O O Si O O O Si O Si O O Si O O O O O Si O Si O Si Si O O Si Si Si O O O O O Si O O O O Si Si O O O O Hf Hf O Hf O O Hf O Hf O O Hf Hf O Hf O Hf O O O O O O Hf O O O O O Hf O Hf O O Hf Hf O O Hf O O O O O O O O O Hf O O O O Hf O O Hf Hf Hf O O Hf O Hf Hf O O O O O Hf O Al Ca Al Ca Al O Al O O O O O O O Ca O Ca O", "tags": "100001000111110101000100000111101001000111011101100111001001000100101010111212121111222121222211111122111121212122212122121122121111222222221122111111111111111111", "positions_angstrom": [[5.518, 4.577, 10.371], [2.27, 1.735, 8.621], [4.449, 5.534, 6.423], [8.019, 7.15, 5.431], [8.524, 3.012, 6.655], [0.758, 4.171, 10.581], [5.318, 6.712, 5.682], [0.569, 9.319, 8.871], [6.514, 10.289, 7.921], [2.965, 0.835, 9.834], [0.69, 7.39, 12.488], [5.727, 8.531, 9.881], [4.264, 5.067, 11.261], [1.036, 10.437, 12.231], [6.81, 8.898, 8.738], [6.941, 4.698, 16.181], [5.598, 1.404, 6.058], [8.322, 9.085, 9.415], [6.651, 0.181, 6.323], [6.735, 7.722, 7.629], [9.37, 0.597, 8.074], [4.626, 1.168, 13.123], [8.494, 4.187, 7.768], [1.124, 5.967, 8.546], [9.398, 8.479, 7.122], [2.342, 7.92, 7.4], [1.857, 1.486, 7.033], [9.664, 3.967, 10.411], [4.224, 1.632, 10.552], [10.017, 1.067, 15.941], [7.537, 3.22, 16.003], [7.057, 4.287, 8.468], [7.895, 5.345, 12.974], [2.818, 5.676, 6.329], [5.484, 4.293, 8.813], [0.995, 6.617, 13.865], [4.62, 2.615, 6.556], [8.17, 0.663, 5.886], [8.886, 5.684, 7.352], [5.662, 7.844, 11.38], [1.344, 8.848, 12.425], [7.21, 7.292, 11.412], [1.88, 10.378, 6.801], [4.66, 6.601, 11.729], [9.046, 3.128, 11.656], [1.503, 5.515, 10.071], [4.791, 5.529, 8.019], [1.142, 7.138, 15.46], [5.623, 9.065, 12.384], [1.972, 9.331, 8.035], [1.638, 6.504, 7.08], [8.979, 5.476, 10.546], [1.962, 0.563, 11.07], [8.418, 6.31, 11.803], [9.27, 1.555, 6.751], [6.573, 7.714, 6.009], [1.149, 6.674, 11.128], [0.367, 1.914, 6.474], [4.869, 4.063, 5.824], [6.374, 2.717, 12.074], [4.868, 2.918, 8.157], [9.285, 6.987, 6.469], [3.149, 9.836, 9.027], [6.704, 1.831, 16.175], [9.59, 3.572, 8.796], [6.321, 9.27, 5.536], [4.804, 2.298, 12.007], [9.541, 9.507, 8.378], [4.027, 3.793, 12.25], [3.066, 2.214, 6.236], [3.065, 5.22, 10.206], [0.346, 6.641, 6.078], [4.847, 4.305, 19.433], [8.414, 4.407, 19.415], [6.611, 5.63, 19.869], [3.097, 0.65, 22.032], [1.235, 7.806, 18.111], [8.346, 9.741, 21.553], [1.168, 9.281, 19.415], [6.595, 7.336, 23.567], [10.064, 1.54, 18.066], [4.835, 5.693, 17.931], [10.151, 5.612, 19.925], [6.568, 1.669, 18.246], [10.096, 5.897, 22.043], [3.092, 4.523, 23.517], [8.35, 3.232, 23.14], [1.222, 0.671, 13.688], [4.848, 8.484, 23.137], [3.077, 8.304, 19.682], [1.348, 7.013, 21.751], [4.845, 1.768, 21.746], [4.847, 7.015, 21.749], [3.094, 9.774, 23.5], [4.817, 2.784, 17.975], [4.773, 9.368, 19.452], [1.391, 2.532, 17.886], [3.124, 0.344, 19.786], [8.243, 0.304, 17.962], [9.73, 8.234, 19.231], [10.095, 7.335, 23.566], [3.096, 5.896, 22.043], [5.063, 0.232, 17.916], [1.325, 4.097, 19.465], [4.411, 8.342, 17.543], [9.986, 3.051, 19.505], [6.596, 5.9, 22.04], [3.175, 1.641, 18.238], [10.1, 2.083, 23.56], [3.106, 3.088, 19.716], [8.346, 8.487, 23.138], [3.101, 0.439, 16.356], [8.351, 4.492, 21.56], [1.35, 1.767, 21.741], [1.342, 9.739, 21.553], [6.544, 0.357, 19.95], [6.599, 9.779, 23.509], [10.051, 0.319, 19.882], [4.852, 9.74, 21.554], [10.101, 4.525, 23.518], [8.274, 9.518, 19.523], [3.096, 2.08, 23.567], [8.526, 5.924, 18.045], [2.574, 6.78, 16.057], [4.842, 4.489, 21.561], [4.846, 3.232, 23.142], [6.606, 8.324, 19.186], [6.597, 4.526, 23.511], [2.991, 6.782, 18.086], [6.617, 6.723, 17.864], [1.246, 0.097, 15.669], [1.318, 5.378, 18.023], [8.345, 7.016, 21.749], [10.098, 0.648, 22.034], [6.596, 2.086, 23.563], [1.347, 8.483, 23.138], [6.596, 0.65, 22.035], [3.099, 7.333, 23.569], [10.096, 9.777, 23.508], [8.348, 1.767, 21.747], [10.323, 6.61, 16.259], [3.136, 5.596, 19.895], [1.349, 3.232, 23.139], [1.347, 4.488, 21.558], [7.688, 3.586, 12.768], [8.386, 6.13, 15.267], [5.737, 10.393, 13.578], [7.628, 9.99, 15.84], [10.318, 6.612, 18.19], [0.918, 8.759, 15.304], [4.445, 9.782, 16.503], [5.456, 9.749, 15.155], [8.202, 3.177, 14.463], [8.463, 3.005, 17.451], [9.506, 7.426, 12.377], [7.308, 7.758, 16.359], [9.984, 0.126, 11.887], [6.742, 3.154, 19.566], [9.466, 1.449, 13.672], [7.539, 0.098, 13.627], [8.177, 9.487, 11.825], [1.006, 10.491, 17.823]]}, "structure_after_r2SCAN": {"cell_angstrom": [10.5, 10.5, 29.0], "elements": "O O Si O O O O O O Si Si O Si Si Si O O O Si O O O Si O O O Si Si O O Si O O O Si O Si O O Si O O O O O Si O Si O Si Si O O Si Si Si O O O O O Si O O O O Si Si O O O O Hf Hf O Hf O O Hf O Hf O O Hf Hf O Hf O Hf O O O O O O Hf O O O O O Hf O Hf O O Hf Hf O O Hf O O O O O O O O O Hf O O O O Hf O O Hf Hf Hf O O Hf O Hf Hf O O O O O Hf O Al Ca Al Ca Al O Al O O O O O O O Ca O Ca O", "tags": "100001000111110101000100000111101001000111011101100111001001000100101010111212121111222121222211111122111121212122212122121122121111222222221122111111111111111111", "positions_angstrom": [[5.506, 4.593, 10.366], [2.27, 1.735, 8.621], [4.449, 5.534, 6.423], [8.019, 7.15, 5.431], [8.524, 3.012, 6.655], [0.733, 4.171, 10.598], [5.318, 6.712, 5.682], [0.569, 9.319, 8.871], [6.514, 10.289, 7.921], [2.935, 0.818, 9.829], [0.59, 7.361, 12.367], [5.675, 8.544, 9.823], [4.235, 5.048, 11.251], [0.923, 10.408, 12.134], [6.81, 8.898, 8.738], [6.653, 4.456, 16.13], [5.598, 1.404, 6.058], [8.318, 9.07, 9.4], [6.651, 0.181, 6.323], [6.735, 7.722, 7.629], [9.37, 0.597, 8.074], [4.567, 1.15, 13.099], [8.494, 4.187, 7.768], [1.124, 5.967, 8.546], [9.398, 8.479, 7.122], [2.342, 7.92, 7.4], [1.857, 1.486, 7.033], [9.647, 3.955, 10.398], [4.184, 1.611, 10.533], [9.776, 0.762, 15.772], [7.314, 3.011, 15.877], [7.057, 4.287, 8.468], [7.79, 5.293, 12.849], [2.818, 5.676, 6.329], [5.484, 4.293, 8.813], [0.865, 6.448, 13.652], [4.62, 2.615, 6.556], [8.17, 0.663, 5.886], [8.886, 5.684, 7.352], [5.585, 7.834, 11.312], [1.239, 8.821, 12.345], [7.123, 7.253, 11.298], [1.88, 10.378, 6.801], [4.589, 6.598, 11.691], [9.004, 3.1, 11.612], [1.491, 5.491, 10.051], [4.791, 5.529, 8.019], [0.942, 6.91, 15.262], [5.574, 9.064, 12.296], [1.972, 9.331, 8.035], [1.638, 6.504, 7.08], [8.941, 5.454, 10.482], [1.902, 0.545, 11.03], [8.329, 6.286, 11.708], [9.27, 1.555, 6.751], [6.573, 7.714, 6.009], [1.11, 6.712, 11.005], [0.367, 1.914, 6.474], [4.869, 4.063, 5.824], [6.328, 2.644, 11.958], [4.868, 2.918, 8.157], [9.285, 6.987, 6.469], [3.149, 9.836, 9.027], [6.507, 1.611, 15.959], [9.59, 3.572, 8.796], [6.321, 9.27, 5.536], [4.75, 2.268, 11.976], [9.541, 9.507, 8.378], [4.01, 3.771, 12.23], [3.066, 2.214, 6.236], [3.045, 5.166, 10.182], [0.346, 6.641, 6.078], [4.593, 3.939, 19.176], [8.184, 4.075, 19.152], [6.371, 5.263, 19.582], [2.848, 0.248, 21.777], [1.018, 7.522, 17.856], [8.098, 9.34, 21.298], [0.976, 8.964, 19.181], [6.346, 6.935, 23.312], [9.826, 1.235, 17.876], [4.561, 5.352, 17.699], [9.925, 5.266, 19.662], [6.28, 1.315, 18.01], [9.847, 5.496, 21.788], [2.844, 4.122, 23.262], [8.101, 2.831, 22.885], [1.082, 0.61, 13.601], [4.599, 8.083, 22.882], [2.868, 7.919, 19.446], [1.099, 6.612, 21.496], [4.596, 1.366, 21.492], [4.598, 6.614, 21.494], [2.846, 9.372, 23.245], [4.536, 2.429, 17.732], [4.559, 8.993, 19.208], [1.143, 2.245, 17.617], [2.853, -0.052, 19.544], [8.002, 0.007, 17.733], [9.501, 7.901, 18.961], [9.846, 6.934, 23.311], [2.848, 5.495, 21.788], [4.792, -0.096, 17.714], [1.094, 3.77, 19.203], [4.204, 8.014, 17.286], [9.756, 2.708, 19.305], [6.347, 5.498, 21.786], [2.89, 1.282, 18.019], [9.852, 1.681, 23.305], [2.849, 2.703, 19.485], [8.098, 8.086, 22.883], [2.92, 0.111, 16.083], [8.103, 4.09, 21.306], [1.102, 1.366, 21.486], [1.093, 9.337, 21.298], [6.3, -0.016, 19.699], [6.35, 9.378, 23.254], [9.813, -0.044, 19.63], [4.603, 9.338, 21.299], [9.852, 4.124, 23.263], [8.036, 9.165, 19.273], [2.848, 1.678, 23.312], [8.325, 5.62, 17.797], [2.385, 6.553, 15.816], [4.593, 4.088, 21.306], [4.597, 2.831, 22.887], [6.39, 7.965, 18.912], [6.348, 4.124, 23.256], [2.764, 6.453, 17.854], [6.373, 6.342, 17.579], [1.039, -0.162, 15.502], [1.095, 5.074, 17.769], [8.096, 6.614, 21.494], [9.85, 0.246, 21.779], [6.348, 1.684, 23.308], [1.098, 8.081, 22.883], [6.348, 0.249, 21.78], [2.85, 6.932, 23.314], [9.847, 9.376, 23.254], [8.099, 1.365, 21.492], [10.138, 6.329, 16.029], [2.874, 5.208, 19.641], [1.1, 2.83, 22.884], [1.098, 4.086, 21.303], [7.608, 3.534, 12.66], [8.224, 5.765, 15.154], [5.668, 10.364, 13.522], [7.588, 9.638, 15.647], [10.101, 6.312, 17.97], [0.634, 8.524, 15.104], [4.265, 9.466, 16.271], [5.384, 9.552, 15.012], [8.045, 3.139, 14.369], [8.308, 2.772, 17.231], [9.411, 7.415, 12.248], [7.109, 7.423, 16.119], [9.884, 0.105, 11.751], [6.505, 2.798, 19.294], [9.351, 1.394, 13.602], [7.459, 0.047, 13.534], [8.08, 9.459, 11.756], [0.86, 10.244, 17.625]]}, "run_times": ["melt and quench of 2 cells with the learned potential PET-MAD, 64 runs (162 atoms): 1,917 to 4,628 s each on 4 vCPUs (AMD EPYC, Intel Xeon).", "r²SCAN relaxation, 128 runs (162 atoms): 103 to 1,247 s each on 16 vCPUs (AMD EPYC, Intel Xeon).", "HSE06 single point, 4 runs (162 atoms): 404 to 486 s each on 16 vCPUs (AMD EPYC)."]}